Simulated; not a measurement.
{"reaction": "[Sc(C₆H₅O₇)(H₂O)₄] ⇌ [Sc(C₆H₅O₇)(OH)(H₂O)₃]⁻ + H⁺", "what": "Loss of a proton from Sc(III) with 1 × citrate, at a net charge of 0", "ligand": {"name": "citrate", "as_a_neutral_molecule": "C₆H₈O₇", "SMILES_without_its_movable_protons,_and_with_its_donors_numbered": "[O-:1]C(CC([O-:4])=[O:5])(CC([O-:6])=[O:7])C([O-:2])=[O:3]"}, "about": "An equilibrium in water at 25 °C and infinite dilution, of the sort that decides what wet etches, cleans and polishes dissolve and keep in solution. A complex here has one central atom, and is given in its lowest form found, with whatever number of bound waters that has. Ions and ligands are crossed to fill series, so many of these species would really precipitate, polymerise or react further, or form too slowly to be seen, and none of that is considered.", "series": ["Loss of a proton from M(III) with 1 × citrate, at a net charge of 0", "Loss of a proton from Sc(III) with 1 × L, at a net charge of 0", "Loss of a proton from Sc(III) with n × citrate, at a net charge of +3 − 3n", "Loss of a proton from Sc(III) with 1 × citrate, at a net charge of q"], "method": {"solvent": "There are two models of the water, both inside a continuum. The fuller one gives each solute 12 explicit outer waters, beyond any that are bound to its centre. The other has no outer waters. The continuum has no hydrogen bonds, and hydrates small or highly charged ions too weakly, so without outer waters a reaction that neutralises charge is often too favourable by many powers of ten.", "structures": "The learned potential OrbMol-v2, with a cheap continuum and corrections from DFT, searched the number of bound waters, the donors, the protons' places, the shape and the conformation. The lowest forms were then relaxed in B3LYP-D4 by PySCF, in C-PCM water with SMD's radii, with def2-SVP on H to F, def2-TZVP on heavier atoms (less the main groups' f functions), and diffuse functions on N, chalcogens and halogens. They were ranked by their free energy in ωB97M-V, the main method, less 8 kJ/mol for each bound water, which is our estimate of its gain from outer waters. The lowest was given outer waters, as were any close second and any likely form with one or two more bound waters, which may last only among outer ones. The lowest of those was then taken, by that method and the potential's vibrations, or by DFT's own where those were in doubt. It's used in every method. The model with no outer waters uses the form from which that cluster was begun, which needn't be its own lowest. Except under its clusters, a species is described below as it is with no outer waters.", "outer_waters": "The learned potential searched about 250 arrangements of the outer waters on that form, and B3LYP-D4 relaxed the whole of the likeliest cluster in which the solute keeps its protons and ligands. Its vibrations are from one-sided differences of DFT's forces, less the potential's estimate of their anharmonic error. A solute X has the chemical potential of X(H₂O)₁₂, less that of (H₂O)₁₂ at a twelfth of the liquid's concentration. One minimum so stands for the liquid's many arrangements. Bound waters may come off as it relaxes, which leaves more than 12 outer ones, and those further ones are subtracted at water's own chemical potential. The solute's conformation isn't searched again among the waters, so it may keep an inner hydrogen bond that they would really open. A free ligand, or an ion with only water's ligands, usually has the mean of two or three independent searches. Any CCSD(T) value with outer waters is ωB97M-V's, plus what CCSD(T) changes in the reaction without them, in which each proton is for this counted as H₃O⁺ less H₂O. There is none if a species has another form among the waters.", "free_energies": "All methods share the terms for nuclear motion: a rigid rotor with B3LYP-D4's unscaled harmonic vibrations, from differences of its forces, with Grimme's free-rotor entropy for modes under about 100 cm⁻¹. Small imaginary wavenumbers, which waters' nearly free turns often give, count as real. The terms include the spin's multiplicity and the symmetry number, which for a complex and its clusters is that of its donors on the nearest ideal polyhedron, halved if it's chiral and its ligand isn't. A linear complex has the whole molecule's, if that is larger. Other forms, conformers and orbital degeneracy aren't counted. Solutes are at 1 mol/L, and water is the pure liquid.", "energies": "Final energies are single points by PySCF, in the def2-TZVPD basis with density fitting, in SMD's continuum of water at 25 °C, with SMD18's radii for Br and I and at least 2 Å for each metal. Elements past Kr have def2's scalar-relativistic core potentials, and there is no other relativity, no spin–orbit coupling and no counterpoise correction. The second continuum is C-PCM, with 1.2 times the van der Waals radii (1.32 Å for H, and at least 2.4 Å for metals) and no surface tensions. The values in a vacuum are on the same structures. There most ions with two or more negative charges don't bind their last electrons, which only the basis holds in.", "water": "With outer waters, a water molecule's chemical potential is the step from (H₂O)₁₂ to (H₂O)₁₃, by the means of about 16 searches of each. Without them, it's that of one molecule in the continuum, at 55.34 mol/L.", "protons": "With outer waters, the proton's chemical potential is calculated, as the step from (H₂O)₁₂ to H⁺(H₂O)₁₂. Without them it isn't calculated: its hydration free energy is −1112.5 kJ/mol, which Tissandier and colleagues derived from measurements (as given by Kelly, Cramer and Truhlar, J. Phys. Chem. B 111, 408).", "properties": "Charges, spins and Wiberg's bond orders are of ωB97M-V's orbitals in SMD, in intrinsic atomic orbitals that are built on the free atoms' Hartree–Fock orbitals. The frontier levels are that calculation's too, where the lowest empty one is often a diffuse state, and the dipole is about the centre of mass.", "tests": "Of 464 species that were searched again with twice the starts, 13 came out over 14 kJ/mol lower with outer waters, which is 2.5 powers of ten in a constant, and 13 as much higher. The largest fall was 25 kJ/mol. Of 925 searches of outer waters on ions that had several, 1 ended over 25 kJ/mol above their middle one, or the lower of two. Such a stray is left out, but wouldn't be noticed in a complex with a ligand, which nearly always has only one. In 189 reactions with no outer waters, ωB97M-V/def2-QZVPPD was 2.9 kJ/mol from the main method on average (4.2% of their free energies' mean size). In 189 reactions with no outer waters, ωB97M-V by Psi4 was 0.9 kJ/mol from the main method on average (1.3% of their free energies' mean size).", "runs": "The runs below include those on rival forms, whose warnings needn't apply to the forms that are used."}, "results": [{"model": "with 12 outer waters", "equation": "[Sc(C₆H₅O₇)(H₂O)₄] ⇌ [Sc(C₆H₅O₇)(OH)(H₂O)₃]⁻ + H⁺", "known_error": "Against 183 pKa values of complexes and oxoacids that were measured, or follow from measured constants, ωB97M-V's values with 12 outer waters were 1.6 powers of ten off on average (26% of their mean size), with a mean error of −0.3. The other methods' average misses were: PBE0-D3(BJ) 2.2, r²SCAN-D4 2.6, CCSD(T) 2.1 (on 81). Between like-charged cases that differ only in the ion or the ligand, the 1548 changes were off by 55% of their measured mean size, and 90% of the 1221 of a power of ten or more had the right sign. Within one oxidation state, the 563 changes were off by 80% of their measured mean size, and 85% of the 362 of a power of ten or more had the right sign. The check of ωB97M-V, whose marks were 2 powers of ten, 50% and 85%, was missed. For the 50 with this case's charges, the mean error was −1.0, with a standard deviation of 2.2. For the 4 with this ion, the mean error was −0.2. For the 13 with this ligand, the mean error was −0.9, with a standard deviation of 1.4.", "scatter": "Independent searches of one solute's outer waters scatter by about 6 kJ/mol, which here is a standard deviation of about 1.4 in the value.", "pKa": {"ωB97M-V": 7.0, "PBE0-D3(BJ)": 8.0, "r²SCAN-D4": 6.8}, "agreement": "The 3 methods agree in sign, and span 1.2, or 17% of ωB97M-V's value. They share the structures and the model of the water, whose errors aren't in that spread."}, {"model": "with no outer waters", "equation": "[Sc(C₆H₅O₇)(H₂O)₄] ⇌ [Sc(C₆H₅O₇)(OH)(H₂O)₃]⁻ + H⁺", "known_error": "Against 184 pKa values of complexes and oxoacids that were measured, or follow from measured constants, ωB97M-V's values with no outer waters were 3.7 powers of ten off on average (61% of their mean size), with a mean error of −1.6. The other methods' average misses were: PBE0-D3(BJ) 3.7, r²SCAN-D4 3.6, LC-ωPBE-D3(BJ) 3.8, CCSD(T) 4.3 (on 98). Between like-charged cases that differ only in the ion or the ligand, the 1583 changes were off by 91% of their measured mean size, and 87% of the 1256 of a power of ten or more had the right sign. Within one oxidation state, the 564 changes were off by 118% of their measured mean size, and 85% of the 363 of a power of ten or more had the right sign. The check of ωB97M-V, whose marks were 2 powers of ten, 50% and 85%, was missed. For the 51 with this case's charges, the mean error was −1.4, with a standard deviation of 3.9. For the 4 with this ion, the mean error was −1.9. For the 13 with this ligand, the mean error was −1.4, with a standard deviation of 2.1.", "pKa": {"ωB97M-V": 7.1, "PBE0-D3(BJ)": 10.0, "r²SCAN-D4": 8.7, "LC-ωPBE-D3(BJ)": 10.3}, "agreement": "The 4 methods agree in sign, and span 3.2, or 45% of ωB97M-V's value. They share the structures and the model of the water, whose errors aren't in that spread.", "in_another_continuum": {"ωB97M-V in C-PCM": 6.8}}], "free_energy's_parts_kJ_per_mol": {"ωB97M-V energy in a vacuum": 1266.1, "ωB97M-V SMD solvation": -67.8, "the protons' cited hydration": -1112.5, "B3LYP-D4 nuclear motion, with spin and symmetry": -45.1, "total with no outer waters": 40.6, "ωB97M-V change to the model with outer waters": -0.9, "total with 12 outer waters": 39.7}, "species": [{"species": "[Sc(C₆H₅O₇)(H₂O)₄]", "spin": "singlet", "coordination_number": 7, "shape": "distorted pentagonal bipyramidal", "opposite_each_other": ["H₂O and carboxyl O (like atom 4) of C₆H₅O₇"], "bonds_to_the_centre": [{"donor": "alcohol O of C₆H₅O₇", "B3LYP-D4_lengths_Å": [2.039], "ωB97M-V_bond_orders": [0.55]}, {"donor": "carboxyl O (like atom 4) of C₆H₅O₇", "B3LYP-D4_lengths_Å": [2.082], "ωB97M-V_bond_orders": [0.48]}, {"donor": "carboxyl O (like atom 2) of C₆H₅O₇", "B3LYP-D4_lengths_Å": [2.153], "ωB97M-V_bond_orders": [0.4]}, {"donor": "H₂O", "B3LYP-D4_lengths_Å": [2.235, 2.249, 2.261, 2.266], "ωB97M-V_bond_orders": [0.3, 0.3, 0.29, 0.3]}], "ωB97M-V_charges_e": {"Sc": 1.39, "C₆H₅O₇": -2.07, "H₂O, on average": 0.17}, "the_ligands'_movable_protons_are_on": {"carboxyl O (like atom 4)": 1}, "most_positive_proton": {"on": "O", "ωB97M-V_charge_e": 0.438, "B3LYP-D4_bond_length_Å": 0.971}, "ωB97M-V_levels_eV": {"highest filled": -9.557, "lowest empty": 0.488}, "ωB97M-V_dipole_D": 27.58, "ωB97M-V_SMD_solvation_energy_kJ_per_mol": -354.1, "B3LYP-D4_zero_point_energy_kJ_per_mol": 565.9, "symmetry_number": 0.5, "searched": {"relaxations by the learned potential": 308, "constitutions ranked by DFT": 32, "forms that DFT began to relax": 9}, "other_forms": [{"form": "[Sc(C₆H₅O₇)(H₂O)₃]", "spin": "singlet", "shape": "octahedral", "donors": {"alcohol O of C₆H₅O₇": 1, "carboxyl O (like atom 4) of C₆H₅O₇": 1, "carboxyl O (like atom 2) of C₆H₅O₇": 1, "H₂O": 3}, "the_ligands'_movable_protons_are_on": {"carboxyl O (like atom 4)": 1}, "free_energy_above_it_with_no_outer_waters_kJ_per_mol": {"ωB97M-V": 1.1, "PBE0-D3(BJ)": -4.6, "r²SCAN-D4": 4.3, "LC-ωPBE-D3(BJ)": -5.9}}, {"form": "[Sc(C₆H₅O₇)(H₂O)₅]", "spin": "singlet", "shape": "square antiprismatic", "donors": {"alcohol OH of C₆H₅O₇": 1, "carboxyl O (like atom 4) of C₆H₅O₇": 1, "carboxyl O (like atom 2) of C₆H₅O₇": 1, "H₂O": 5}, "the_ligands'_movable_protons_are_on": {"alcohol O, bound to the centre": 1}, "free_energy_above_it_with_no_outer_waters_kJ_per_mol": {"ωB97M-V": 26.0, "PBE0-D3(BJ)": 33.9, "r²SCAN-D4": 27.9, "LC-ωPBE-D3(BJ)": 34.2}}], "B3LYP-D4_harmonic_wavenumbers_cm⁻¹": "28 46 52 65 72 75 90 103 120 137 148 160 167 175 179 195 212 220 229 234 246 256 273 298 309 313 324 329 339 342 358 368 375 415 431 510 518 528 544 548 558 570 574 619 680 721 742 827 854 905 912 940 956 1023 1072 1092 1164 1197 1268 1294 1320 1335 1371 1390 1396 1404 1525 1558 1566 1580 1598 1612 1647 1731 2564 3050 3055 3120 3154 3750 3751 3752 3755 3827 3829 3832 3834", "B3LYP-D4_atoms_Å": "Sc 0.000 0.000 0.000; O -0.042 1.382 1.499; C -0.428 2.669 1.068; C 0.761 3.383 0.396; C 1.442 2.659 -0.765; O 1.243 1.393 -0.921; O 2.199 3.309 -1.503; C -0.908 3.496 2.278; C -1.948 2.798 3.136; O -2.820 3.399 3.750; O -1.839 1.482 3.222; C -1.569 2.500 0.022; O -1.611 1.334 -0.514; O -2.327 3.437 -0.261; H 0.464 4.384 0.051; H 1.540 3.530 1.164; H -0.038 3.675 2.934; H -1.298 4.472 1.968; O 1.438 -1.547 -0.821; O -0.822 -0.698 -1.987; O 1.057 -0.964 1.736; O -1.605 -1.354 0.765; H -1.076 1.198 2.585; H 2.298 -1.654 -0.384; H 1.625 -1.544 -1.774; H -1.683 -0.311 -2.211; H -0.880 -1.641 -2.209; H 1.069 -1.926 1.866; H 0.860 -0.571 2.601; H -1.681 -1.472 1.725; H -2.508 -1.212 0.440", "forms_compared_with_outer_waters": {"about": "Each is from its own search, and as DFT left it. Their free energies are by ωB97M-V and the learned potential's vibrations, and are unsure by about 10 kJ/mol. ", "forms": [{"form": "[Sc(C₆H₅O₇)(H₂O)₄]", "spin": "singlet", "shape": "capped octahedral", "donors": {"alcohol O of C₆H₅O₇": 1, "carboxyl O (like atom 4) of C₆H₅O₇": 1, "carboxyl O (like atom 2) of C₆H₅O₇": 1, "H₂O": 4}, "the_ligands'_movable_protons_are_on": {"carboxyl O (like atom 4)": 1}, "free_energy_kJ_per_mol": 0}, {"form": "[Sc(C₆H₅O₇)(H₂O)₄]", "spin": "singlet", "shape": "capped trigonal prismatic", "donors": {"alcohol O of C₆H₅O₇": 1, "carboxyl O (like atom 4) of C₆H₅O₇": 1, "carboxyl O (like atom 2) of C₆H₅O₇": 1, "H₂O": 4}, "the_ligands'_movable_protons_are_on": {"carboxyl O (like atom 4)": 1}, "free_energy_kJ_per_mol": 37}]}, "its_clusters_with_outer_waters": [{"hydrogen_bonds_given_to_the_outer_waters": 7, "hydrogen_bonds_taken_from_them": 7, "ωB97M-V_charge_on_them_e": 0.18, "B3LYP-D4_bonds_to_the_centre_Å": {"alcohol O of C₆H₅O₇": [2.074], "carboxyl O (like atom 2) of C₆H₅O₇": [2.183], "carboxyl O (like atom 4) of C₆H₅O₇": [2.185], "H₂O": [2.166, 2.208, 2.228, 2.232]}, "ωB97M-V_chemical_potential_less_that_with_no_outer_waters_kJ_per_mol": -37.4}], "the_first_cluster's_B3LYP-D4_atoms_Å": "Sc 0.000 0.000 0.000; O 0.414 1.445 1.429; C 0.090 2.773 1.072; C 1.207 3.380 0.202; C 1.520 2.623 -1.083; O 1.257 1.369 -1.149; O 2.049 3.247 -2.026; C -0.108 3.618 2.348; C -1.030 2.990 3.379; O -1.744 3.644 4.125; O -0.985 1.668 3.460; C -1.201 2.739 0.213; O -1.465 1.593 -0.286; O -1.862 3.769 -0.001; H 0.975 4.423 -0.051; H 2.135 3.386 0.798; H 0.875 3.725 2.839; H -0.472 4.623 2.107; O 1.515 -1.454 -0.681; O -0.808 -0.484 -1.951; O 0.621 -1.160 1.798; O -1.864 -1.086 0.575; H -0.374 1.345 2.686; H 2.346 -1.416 -0.128; H 1.809 -1.269 -1.601; H -1.014 0.211 -2.639; H -0.703 -1.369 -2.381; H 0.574 -2.152 1.766; H 0.163 -0.909 2.614; H -2.079 -1.043 1.555; H -2.655 -0.723 0.106; O 3.003 1.088 2.169; H 3.012 0.954 3.128; H 2.048 1.234 1.936; O -3.823 0.342 -0.720; H -3.931 0.087 -1.649; H -3.075 0.984 -0.717; O 1.238 2.189 -4.450; H 1.575 2.601 -3.617; H 1.605 1.288 -4.407; O -1.346 1.418 -3.728; H -1.836 2.166 -3.313; H -0.469 1.780 -3.998; O -1.439 -3.671 -0.265; H -1.687 -2.760 0.031; H -2.251 -4.197 -0.205; O -2.427 -0.932 3.160; H -2.038 -0.100 3.483; H -1.917 -1.662 3.591; O 3.734 -1.156 0.789; H 3.868 -1.873 1.427; H 3.499 -0.362 1.338; O -2.822 3.499 -2.591; H -3.755 3.238 -2.576; H -2.573 3.603 -1.641; O -0.630 -3.035 -2.831; H -0.890 -3.381 -1.944; H 0.291 -3.312 -2.951; O 0.297 -3.819 1.816; H 1.037 -4.436 1.712; H -0.298 -3.948 1.035; O 2.273 -0.260 -3.080; H 3.237 -0.179 -3.130; H 1.984 0.455 -2.460; O -1.085 -3.117 4.134; H -0.554 -3.441 3.371; H -0.437 -2.944 4.835"}, {"species": "[Sc(C₆H₅O₇)(OH)(H₂O)₃]⁻", "spin": "singlet", "coordination_number": 7, "shape": "distorted capped trigonal prismatic", "opposite_each_other": ["OH and carboxyl O (like atom 2) of C₆H₅O₇"], "bonds_to_the_centre": [{"donor": "carboxyl O (like atom 4) of C₆H₅O₇", "B3LYP-D4_lengths_Å": [2.144], "ωB97M-V_bond_orders": [0.42]}, {"donor": "carboxyl O (like atom 2) of C₆H₅O₇", "B3LYP-D4_lengths_Å": [2.15], "ωB97M-V_bond_orders": [0.37]}, {"donor": "alcohol OH of C₆H₅O₇", "B3LYP-D4_lengths_Å": [2.231], "ωB97M-V_bond_orders": [0.3]}, {"donor": "OH", "B3LYP-D4_lengths_Å": [1.968], "ωB97M-V_bond_orders": [0.77]}, {"donor": "H₂O", "B3LYP-D4_lengths_Å": [2.252, 2.277, 2.354], "ωB97M-V_bond_orders": [0.3, 0.29, 0.25]}], "ωB97M-V_charges_e": {"Sc": 1.35, "C₆H₅O₇": -2.24, "H₂O, on average": 0.14, "OH": -0.54}, "the_ligands'_movable_protons_are_on": {"alcohol O, bound to the centre": 1}, "most_positive_proton": {"on": "O", "ωB97M-V_charge_e": 0.434, "B3LYP-D4_bond_length_Å": 0.97}, "ωB97M-V_levels_eV": {"highest filled": -9.684, "lowest empty": 0.59}, "ωB97M-V_dipole_D": 20.53, "ωB97M-V_SMD_solvation_energy_kJ_per_mol": -422.0, "B3LYP-D4_zero_point_energy_kJ_per_mol": 536.1, "symmetry_number": 0.5, "searched": {"relaxations by the learned potential": 308, "constitutions ranked by DFT": 32, "forms that DFT began to relax": 9}, "other_forms": [{"form": "[Sc(C₆H₅O₇)(OH)(H₂O)₂]⁻", "spin": "singlet", "shape": "octahedral", "donors": {"alcohol OH of C₆H₅O₇": 1, "carboxyl O (like atom 4) of C₆H₅O₇": 1, "carboxyl O (like atom 2) of C₆H₅O₇": 1, "H₂O": 2, "OH": 1}, "the_ligands'_movable_protons_are_on": {"alcohol O, bound to the centre": 1}, "free_energy_above_it_with_no_outer_waters_kJ_per_mol": {"ωB97M-V": -11.6, "PBE0-D3(BJ)": -18.1, "r²SCAN-D4": -9.8, "LC-ωPBE-D3(BJ)": -20.3}}], "B3LYP-D4_harmonic_wavenumbers_cm⁻¹": "33 55 61 70 76 89 104 118 140 149 157 176 180 194 200 207 211 232 236 243 263 275 279 296 307 315 321 332 352 375 398 418 432 461 482 534 535 547 551 564 578 619 672 690 721 755 831 850 894 917 950 958 1014 1070 1104 1169 1194 1273 1309 1316 1374 1385 1400 1413 1416 1480 1550 1567 1592 1605 1618 1644 2986 3057 3059 3124 3154 3550 3746 3756 3804 3829 3832 3839", "B3LYP-D4_atoms_Å": "Sc 0.000 0.000 0.000; O -1.704 -0.797 1.199; C -2.032 0.068 2.302; C -1.135 -0.330 3.476; C 0.368 -0.373 3.189; O 0.782 -0.259 1.979; O 1.137 -0.543 4.152; C -3.522 -0.106 2.635; C -4.447 0.118 1.429; O -4.026 -0.316 0.297; O -5.555 0.664 1.603; C -1.733 1.543 1.901; O -0.987 1.699 0.873; O -2.190 2.464 2.592; H -1.306 0.343 4.329; H -1.423 -1.342 3.807; H -3.805 0.561 3.457; H -3.678 -1.144 2.975; O -1.854 0.280 -1.424; O 0.173 -1.774 -0.836; O 0.534 1.499 -1.594; O 2.270 0.133 -0.116; H -2.554 -0.829 0.659; H -1.907 -0.388 -2.125; H -2.719 0.238 -0.963; H -0.584 -2.337 -1.048; H 1.373 1.485 -2.080; H -0.165 1.662 -2.247; H 2.730 -0.200 -0.903; H 2.666 -0.320 0.646", "forms_compared_with_outer_waters": {"about": "Each is from its own search, and as DFT left it. Their free energies are by ωB97M-V and the learned potential's vibrations, and are unsure by about 10 kJ/mol. ", "forms": [{"form": "[Sc(C₆H₅O₇)(OH)(H₂O)₃]⁻", "spin": "singlet", "shape": "capped trigonal prismatic", "donors": {"alcohol OH of C₆H₅O₇": 1, "carboxyl O (like atom 4) of C₆H₅O₇": 1, "carboxyl O (like atom 2) of C₆H₅O₇": 1, "H₂O": 3, "OH": 1}, "the_ligands'_movable_protons_are_on": {"alcohol O, bound to the centre": 1}, "free_energy_kJ_per_mol": 0}, {"form": "[Sc(C₆H₅O₇)(OH)(H₂O)₃]⁻", "spin": "singlet", "shape": "capped octahedral", "donors": {"alcohol OH of C₆H₅O₇": 1, "carboxyl O (like atom 4) of C₆H₅O₇": 1, "carboxyl O (like atom 2) of C₆H₅O₇": 1, "H₂O": 3, "OH": 1}, "the_ligands'_movable_protons_are_on": {"alcohol O, bound to the centre": 1}, "free_energy_kJ_per_mol": 5}, {"form": "[Sc(C₆H₅O₇)(OH)(H₂O)₂]⁻", "spin": "singlet", "shape": "octahedral", "donors": {"alcohol OH of C₆H₅O₇": 1, "carboxyl O (like atom 4) of C₆H₅O₇": 1, "carboxyl O (like atom 2) of C₆H₅O₇": 1, "H₂O": 2, "OH": 1}, "the_ligands'_movable_protons_are_on": {"alcohol O, bound to the centre": 1}, "free_energy_kJ_per_mol": 7}]}, "its_clusters_with_outer_waters": [{"hydrogen_bonds_given_to_the_outer_waters": 5, "hydrogen_bonds_taken_from_them": 9, "ωB97M-V_charge_on_them_e": -0.22, "B3LYP-D4_bonds_to_the_centre_Å": {"carboxyl O (like atom 4) of C₆H₅O₇": [2.134], "carboxyl O (like atom 2) of C₆H₅O₇": [2.191], "alcohol OH of C₆H₅O₇": [2.273], "OH": [2.044], "H₂O": [2.181, 2.223, 2.279]}, "ωB97M-V_chemical_potential_less_that_with_no_outer_waters_kJ_per_mol": -45.3}], "the_first_cluster's_B3LYP-D4_atoms_Å": "Sc 0.000 0.000 0.000; O -1.937 -0.905 0.773; C -2.288 -0.415 2.079; C -1.494 -1.212 3.116; C 0.027 -1.184 3.002; O 0.568 -0.789 1.899; O 0.697 -1.566 3.973; C -3.797 -0.592 2.306; C -4.641 0.167 1.291; O -4.163 0.260 0.114; O -5.748 0.653 1.632; C -1.888 1.084 2.133; O -1.025 1.453 1.280; O -2.404 1.836 2.985; H -1.768 -0.877 4.126; H -1.799 -2.269 3.039; H -4.065 -0.294 3.325; H -4.037 -1.663 2.200; O -1.355 0.773 -1.524; O -0.045 -1.601 -1.270; O 1.020 1.943 -0.354; O 2.206 -0.398 -0.411; H -2.673 -0.574 0.188; H -1.843 0.146 -2.121; H -1.968 1.517 -1.344; H -0.915 -1.948 -1.514; H 1.787 1.880 -0.943; H 0.449 2.679 -0.716; H 2.381 -1.341 -0.638; H 2.760 -0.201 0.382; O 0.800 -0.316 -3.560; H 0.501 -0.801 -2.746; H 1.766 -0.383 -3.544; O -2.768 -0.859 -3.105; H -3.682 -0.494 -2.975; H -2.565 -0.728 -4.043; O -0.530 3.785 -1.540; H -0.411 3.326 -2.405; H -1.438 3.565 -1.260; O -6.470 0.801 4.252; H -7.118 1.520 4.302; H -6.234 0.735 3.292; O 2.126 -3.060 -1.132; H 2.461 -3.229 -2.024; H 1.215 -2.660 -1.262; O -3.199 2.700 -0.803; H -3.908 2.949 -1.440; H -3.577 1.911 -0.354; O 3.187 0.101 2.086; H 2.291 -0.277 2.240; H 3.803 -0.543 2.467; O -6.968 2.450 -0.044; H -6.519 1.769 0.521; H -7.837 2.072 -0.246; O -0.027 2.342 -3.865; H 0.282 1.416 -3.712; H 0.614 2.725 -4.482; O -5.206 0.140 -2.409; H -5.331 1.086 -2.630; H -4.951 0.169 -1.456; O -3.960 1.563 5.286; H -4.852 1.307 4.962; H -3.412 1.599 4.473; O -5.503 2.955 -2.287; H -5.863 3.699 -2.792; H -6.099 2.837 -1.502; O -3.002 4.235 1.570; H -2.746 3.497 2.162; H -3.087 3.799 0.696"}], "run_times": ["a search by a learned potential (OrbMol-v2, with a cheap continuum), with single points and forces by B3LYP-D4 in C-PCM water in PySCF, 2 runs (36 to 37 atoms): 1,334 to 1,374 s each on 16 vCPUs (AMD EPYC).", "relaxation of the likeliest forms by B3LYP-D4 in C-PCM water, in PySCF, 2 runs (33 to 37 atoms): 1,642 to 2,810 s each on 16 vCPUs (AMD EPYC).", "a search by a learned potential (OrbMol-v2, with a cheap continuum), with single points by B3LYP-D4 in C-PCM water in PySCF (3 atoms): 18 s on 8 vCPUs (AMD EPYC).", "relaxation of the likeliest forms by B3LYP-D4 in C-PCM water, in PySCF (3 atoms): 17 s on 4 vCPUs (AMD EPYC).", "vibrations by B3LYP-D4 in C-PCM water, in PySCF (3 atoms): 5 s on 4 vCPUs (AMD EPYC).", "def2-TZVPD single points in PySCF, in four functionals in SMD water, and in ωB97M-V also in C-PCM and a vacuum (3 atoms): 11 s on 4 vCPUs (AMD EPYC).", "def2-TZVPD single points in PySCF, in four functionals in SMD water, and in ωB97M-V also in C-PCM and a vacuum, 6 runs (27 to 31 atoms): 966 to 1,725 s each on 8 vCPUs (AMD EPYC, Intel Xeon).", "def2-TZVPD single points in PySCF, in four functionals in SMD water, and in ωB97M-V also in C-PCM and a vacuum, 2 runs (33 to 34 atoms): 744 to 951 s each on 16 vCPUs (AMD EPYC).", "vibrations by B3LYP-D4 in C-PCM water, in PySCF, 3 runs (30 to 34 atoms): 1,154 to 2,448 s each on 32 vCPUs (AMD EPYC, Intel Xeon).", "vibrations by B3LYP-D4 in C-PCM water, in PySCF, 2 runs (27 to 28 atoms): 1,589 to 1,605 s each on 16 vCPUs (AMD EPYC).", "a search for forms with more bound waters by a learned potential (OrbMol-v2, with a cheap continuum), with single points by B3LYP-D4 in C-PCM water in PySCF, 2 runs (33 to 34 atoms): 162 to 179 s each on 8 vCPUs (AMD EPYC).", "a search of outer waters by a learned potential (OrbMol-v2, with a cheap continuum), 5 runs (63 to 70 atoms): 1,121 to 1,821 s each on 32 vCPUs (AMD EPYC, Intel Xeon).", "relaxation with outer waters by B3LYP-D4 in C-PCM water, in PySCF, 5 runs (63 to 70 atoms): 923 to 3,252 s each on 32 vCPUs (AMD EPYC, Intel Xeon).", "def2-TZVPD single points in PySCF, in three functionals in SMD water, 4 runs (66 to 70 atoms): 781 to 1,524 s each on 60 vCPUs (AMD EPYC, Intel Xeon).", "vibrations with outer waters by B3LYP-D4 in C-PCM water, in PySCF, 10 runs (67 to 69 atoms): 2,913 to 4,327 s each on 32 vCPUs (AMD EPYC, Intel Xeon).", "def2-TZVPD single points in PySCF, in three functionals in SMD water (63 atoms): 2,376 s on 32 vCPUs (AMD EPYC)."]}